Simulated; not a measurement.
{"formula": "Ni3Zn5", "space_group": "Cmmm", "property": "Bader charges", "method": {"name": "r²SCAN, with Bader's analysis of the density", "program": "our DFT code", "known_error": "In our tests on over 100 crystals, our DFT code's and VASP's mean charges of an element differed by 0.01 e in the median, and by about 0.3 e at most, in perchlorates, where our DFT code's match a calculation with all the electrons."}, "notes": ["Sites are numbered by element in the order of the structure's list, and are given only where an element's atoms differ by 0.05 e or more.", "A Bader charge is not an oxidation state: in a salt it's usually smaller, and in an alloy it also counts how the atoms share the space.", "Our own script averages the atoms' charges, and gives any maximum of the density on a bond between two like atoms of a non-metal or metalloid to those atoms.", "Electrons between the atoms, as in an electride, count as an atom's unless the density has a maximum there."], "caution": "The crystal's structure or ground state is in some doubt; see the notes after the results.", "values": {"mean_charges_e": {"Ni": -0.26, "Zn": 0.16}, "charges_of_unlike_sites_e": {"Zn1": 0.1, "Zn2": 0.16, "Zn3": 0.17}, "mean_basin_volumes_Å3": {"Ni": 12.5, "Zn": 11.9}}, "structure": {"cell": {"a": 7.11, "b": 7.216, "c": 3.772}, "sites": [["Ni", "2a", 0, 0, 0], ["Ni", "4h", 0.271, 0, 0.5], ["Zn", "2b", 0.5, 0, 0], ["Zn", "4e", 0.25, 0.25, 0], ["Zn", "4j", 0, 0.2234, 0.5]], "relaxed_in": "r²SCAN", "starting_structure": "a calculated one from the Alexandria database"}, "ground_state": {"method": "r²SCAN", "program": "our DFT code", "energy_above_hull_meV_per_atom": 33, "magnetic_order": "none"}, "notes_on_the_results": {"notes": ["The remaining notes are on the crystal's structure and ground state.", "Another structure of this formula, one from Alexandria in space group I4/mmm, lies 9 meV per atom below the crystal."]}, "run_times": {"this_property": ["Our DFT code, r²SCAN single point with Bader charges (8 atoms, 900 k-points): 38 s on 4 vCPUs (AMD EPYC)."]}}